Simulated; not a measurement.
{"formula": "Ca2Rh3PtSn4", "space_group": "P-4m2", "property": "orbital make-up of the electronic states", "method": {"name": "r²SCAN, with Löwdin's projections of the states", "program": "our DFT code", "known_error": "In our tests on 61 crystals, our DFT code and VASP agreed within 0.05 eV on a centre and 1 point on a share nine times in ten, but another choice of orbitals often changes a share by 10 to 60% of itself, and typically moves a centre by 0.1 eV, or by 0.3 for an early metal's d and 0.7 for a metal's p."}, "notes": ["Our DFT code projects the states on free atoms' orbitals, made orthogonal by Löwdin's method, and our own script averages over energy, so counts and shares are approximate.", "A shell's centre is the mean energy of the middle 80% of its filled states, over all its element's atoms, and its marks are the means around their 10% and 90% points. Its count includes its share of the bonds, so a formally empty shell has one too.", "Energies are from the Fermi level, and states are counted down to −12 eV, or −17 for Sn 5s and Sn 5p. A shell may have gaps between its marks, so its centre is a mean and needn't be a level. Weight in a distant band can pull a mark far out, and the centre too.", "Densities of states are of both spins, and are converged to about 5%, except beside narrow peaks and in dips. Those at the Fermi level are averaged over about 0.1 eV, so beside a steep edge they take in its tail.", "The rest of the states lies in shells that aren't named, such as most elements' outer s, or in no orbital, as between the atoms. Most metals' empty p shells aren't projected on, so their neighbours' counts and shares take in part of that weight.", "The empty d shell of Ca is projected on for the shares, and not for the counts.", "The d shell of Ca is wide enough to take in part of the neighbours' states, so its weight at the Fermi level can be too high.", "These states are calculated without spin–orbit coupling, which would split Pt 5d and Sn 5p."], "values": {"filled_shells": {"Rh 4d": {"electrons_per_atom": 8.6, "centre_eV": -2.42, "lower_mark_eV": -4.2, "upper_mark_eV": -1.2}, "Pt 5d": {"electrons_per_atom": 9.1, "centre_eV": -3.69, "lower_mark_eV": -5.1, "upper_mark_eV": -2.1}, "Sn 5s": {"electrons_per_atom": 1.4, "centre_eV": -7.95, "lower_mark_eV": -9.8, "upper_mark_eV": -3.0}, "Sn 5p": {"electrons_per_atom": 2.8, "centre_eV": -3.31, "lower_mark_eV": -6.0, "upper_mark_eV": -0.6}}, "states_at_the_fermi_level_per_eV_per_atom": 0.6, "mean_states_per_eV_per_atom_in_ranges_from_the_fermi_level": {"−1.5 to 0 eV": 0.5, "−0.3 to 0 eV": 0.53, "0 to 0.3 eV": 0.57, "0 to 1.5 eV": 0.47}, "shares_at_the_fermi_level_percent": {"Sn 5p": 35, "Rh 4d": 35, "Ca 3d": 14, "Pt 5d": 5, "Sn 5s": 3, "the rest": 8}, "states_at_the_fermi_level_per_eV_per_atom_of_its_element": {"Ca 3d": 0.42, "Rh 4d": 0.7, "Pt 5d": 0.3, "Sn 5s": 0.052, "Sn 5p": 0.52}}, "structure": {"cell": {"a": 4.382, "c": 11.136}, "sites": [["Ca", "2g", 0, 0.5, 0.2497], ["Rh", "1a", 0, 0, 0], ["Rh", "2g", 0, 0.5, 0.6339], ["Pt", "1b", 0.5, 0.5, 0], ["Sn", "1c", 0.5, 0.5, 0.5], ["Sn", "1d", 0, 0, 0.5], ["Sn", "2g", 0, 0.5, 0.8663]], "relaxed_in": "r²SCAN", "starting_structure": "a calculated one from the Alexandria database"}, "ground_state": {"method": "r²SCAN", "program": "our DFT code", "energy_above_hull_meV_per_atom": 56, "magnetic_order": "none"}, "notes_on_the_results": {"notes": ["Within 1.5 eV of the Fermi level the density of states, per eV and atom and averaged over about 0.1 eV, is highest (0.62) at the lower end of that range. Within 1.5 eV of the Fermi level it is lowest (0.30) at the upper end of that range."]}, "run_times": {"this_property": ["Our DFT code, r²SCAN single point with density of states, 2 runs (10 atoms, 256 k-points, 1,350-point k-mesh for the density of states): 35 s each on 16 vCPUs (AMD EPYC).", "Of these, the runs added for the analysis of the shells (methods run: r²SCAN) used 9.3 vCPU-minutes.", "Of these, the runs added for the analysis of the Fermi level (methods run: r²SCAN) used 9.3 vCPU-minutes.", "A calculation may also rest on runs that weren't added for it."]}}